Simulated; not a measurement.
{"formula": "Sr3In8Sn3", "space_group": "Immm", "property": "Mössbauer parameters", "of": {"nucleus": "119Sn"}, "method": {"name": "r²SCAN", "program": "dft", "known_error": "In our tests its isomer shifts missed 27 measured ones by 0.12 mm/s on average, and its splittings were typically a quarter off, and too large for tin(II)."}, "notes": ["The parameters are for atoms at rest. Velocities are for the γ ray of 23.87 keV. The splitting has the sign of eQVzz, for the excited level's tabulated quadrupole moment Q of −132 mb (Stone, IAEA, INDC(NDS)-0833, 2021). A site's number counts its element's sites in the structure's order.", "The isomer shift is against CaSnO₃ or SnO₂, from the density at the nucleus by a straight line that is fitted to the measured shifts of 27 sites. How well it ranks similar crystals hasn't been tested.", "Spin–orbit coupling is left out, which can move the gradients at and beside In and Sn. In our tests it moved some heavy elements' by next to nothing, and Bi's in Bi₂Se₃ by over half.", "Where the asymmetry is near 1, the signs and Vzz's axis say little.", "The remaining notes are on the crystal's structure and ground state.", "r²SCAN puts grey tin, the reference for Sn, about 0.1 eV per atom too far below white tin, the metal (against the real difference in Mehl et al., arXiv:2010.07168). So a metal's formation energy can be about 0.1 eV too high for each Sn atom, as our fit to measured intermetallics also finds, with a wide scatter. That changes its energy above the hull only where elemental Sn is a competing phase."], "values": {"sites": {"Sn1": {"isomer_shift_mm_per_s": 2.85, "quadrupole_splitting_mm_per_s": -1.33, "Vzz_1e21_V_per_m2": 14.2, "asymmetry": 0.88, "Vzz_axis": "along b"}, "Sn2": {"isomer_shift_mm_per_s": 2.58, "quadrupole_splitting_mm_per_s": 0.76, "Vzz_1e21_V_per_m2": -8.15, "asymmetry": 0.87, "Vzz_axis": "along b"}}, "mean_isomer_shift_mm_per_s": 2.67}, "structure": {"cell": {"a": 4.951, "b": 11.345, "c": 14.449}, "sites": [["Sr", "2a", 0, 0, 0], ["Sr", "4i", 0, 0, 0.3164], ["In", "8l", 0, 0.2715, 0.1482], ["In", "8l", 0, 0.3744, 0.3383], ["Sn", "2d", 0.5, 0, 0.5], ["Sn", "4h", 0, 0.207, 0.5]], "relaxed_in": "r²SCAN", "starting_structure": "a calculated one from the Alexandria database"}, "ground_state": {"method": "r²SCAN", "program": "dft", "energy_above_hull_meV_per_atom": 42, "magnetic_order": "none"}, "notes_on_the_results": {"notes": ["By Löwdin's projections, Sn1's valence shell holds 1.59 s and 2.37 p electrons, of which the p orbital along the axis of Vzz holds 0.65 electrons, and the two across it 0.86 each on average; Sn2's valence shell holds 1.47 s and 2.48 p electrons, of which the p orbital along the axis of Vzz holds 0.91 electrons, and the two across it 0.78 each on average. These counts move charge from anions to cations, so they compare only between sites with like neighbours, and to about 0.03 electron. In our tests such counts followed large changes of a gradient, but not always those of about 10%. In a few test crystals an s electron was worth about +3.6 mm/s of shift, and a p electron −0.4."]}, "run_times": {"this_property": ["r²SCAN single point with electric field gradients, 2 runs (14 atoms): 12 s (288 k-points) and 20 s (432 k-points) on 16 vCPUs (AMD EPYC).", "r²SCAN single point (14 atoms, 288 k-points): 23 s on 16 vCPUs (AMD EPYC).", "Together these used 15 vCPU-minutes."]}}